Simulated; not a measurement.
{"material": "amorphous Al₀.₅Mg₀.₅O₀.₉₁N₀.₂₃ on 4H-SiC", "family": "amorphous insulators on GaN and silicon carbide", "design": {"channel": "4H-SiC", "host": "Al", "guest": "Mg", "share": 0.5, "nitrogen": 0.2}, "what": "one cell of amorphous Al₀.₅Mg₀.₅O₀.₉₁N₀.₂₃", "formula": "Al30Mg30N14O54", "method": "Quenched from the melt with the learned potential PET-MAD, which also gave the vibrations, and relaxed with its cell in r²SCAN (our DFT code). The gap with vibrations is from one snapshot, so its difference from the gap at rest is noisy. A gap is at Γ. It passes over one filled level for every 20 anions, and up to as many empty ones that are spread over fewer than ten atoms. The optical permittivity is from r²SCAN in VASP.", "check_against_measurements": {"summary": "Barriers for holes were compared with 18 photoemission values from three groups, mostly of simple oxides on GaN. A change of insulator within one group's values was 0.63 eV off, against 1.03 eV for predicting no change, but among the metal oxides alone it was hardly better than predicting no change. Barriers for electrons failed the same check (1.6 eV off, no better than no change), and oxynitrides, the interface's own dipole and the other properties are unchecked.", "properties": {"barrier for holes": {"bar": "missed, with an error in a change of 0.63 eV, where 0.5 was allowed and predicting no change gives 1.03", "least_change_taken_as_resolved": "0.65 eV"}}, "failed": {"barrier for electrons": "an error in a change of 1.63 eV, against a bar of 0.50 and 1.60 for predicting no change"}}, "known_limit": "Against 12 measured cases on GaN and SiC, ten of this method's conduction edges were within about 0.8 eV, as often high as low. MgO's was about 3 eV too low, and that of an oxide of Al and Ti 1.5 eV too high. So a change in the barrier for electrons between insulators was no better than predicting none.", "caveats": ["By our own rule, a cell is partly crystallised if its cations' strongest Bragg peak is over half a perfect crystal's. Glassy ones have 0.15 to 0.4 of it, and some lie between.", "The hybrid's gaps of these glasses can miss those of real films by about 2 eV either way. Silica's is 9.9 eV against a measured 8.9 (Afanas'ev and Stesmans, 2000), and MgO's barriers on GaN are 2.3 eV for holes and 0.1 for electrons, against a measured 1.2 and 2.8 (Supardan and colleagues, 2019)."], "quench_ps": 14.1, "partly_crystallised": false, "density_g_cm3": 2.834, "optical_permittivity_zz": 3.045, "gap_ev": {"r2scan": 2.842, "hse06": 3.684, "dielectric_dependent_pbe0": 5.077, "dielectric_dependent_pbe0_with_vibrations": 4.948}, "cations": {"Al": {"anions_around": 4.1, "median_bond_angstrom": 1.814}, "Mg": {"anions_around": 4.333, "median_bond_angstrom": 2.044}}, "largest_force_left_ev_angstrom": 0.02, "structure_from_learned_potential": {"lattice_angstrom": [[11.528, 0.0, 0.0], [0.0, 11.528, 0.0], [0.0, 0.0, 11.528]], "sites_fractional": [["Mg", 0.2461, 0.6212, 0.0693], ["O", 0.6741, 0.9982, 0.1772], ["N", 0.5954, 0.552, 0.0895], ["Mg", 0.6159, 0.5486, 0.2786], ["O", 0.9572, 0.4195, 0.5333], ["Al", 0.6813, 0.0901, 0.8361], ["Mg", 0.9966, 0.0123, 0.2439], ["Mg", 0.9665, 0.549, 0.9972], ["N", 0.1824, 0.2574, 0.2587], ["O", 0.803, 0.8748, 0.5452], ["O", 0.3765, 0.6461, 0.349], ["N", 0.3343, 0.0438, 0.3822], ["O", 0.0425, 0.3993, 0.0395], ["O", 0.4084, 0.6292, 0.5978], ["O", 0.4897, 0.3394, 0.0606], ["O", 0.5803, 0.0538, 0.3808], ["O", 0.7937, 0.5806, 0.9511], ["Al", 0.4594, 0.0996, 0.4625], ["Mg", 0.9001, 0.405, 0.6999], ["Mg", 0.1041, 0.6381, 0.7146], ["Mg", 0.7249, 0.847, 0.6956], ["Al", 0.0875, 0.0552, 0.0338], ["O", 0.4891, 0.0617, 0.6059], ["Mg", 0.8563, 0.2788, 0.4865], ["Al", 0.4417, 0.4774, 0.0981], ["Al", 0.8983, 0.7552, 0.5888], ["Mg", 0.7453, 0.1517, 0.0957], ["Mg", 0.1309, 0.4105, 0.5539], ["Al", 0.5244, 0.8813, 0.8742], ["O", 0.0315, 0.0183, 0.6844], ["Mg", 0.0792, 0.7449, 0.3863], ["Al", 0.7928, 0.3517, 0.2503], ["Al", 0.4795, 0.1037, 0.0104], ["Al", 0.1972, 0.9849, 0.4349], ["N", 0.3008, 0.4943, 0.1735], ["N", 0.8234, 0.6428, 0.5079], ["Mg", 0.6658, 0.1499, 0.5925], ["N", 0.7882, 0.4958, 0.3141], ["Al", 0.3741, 0.884, 0.3575], ["O", 0.2322, 0.3494, 0.9151], ["O", 0.993, 0.6072, 0.3442], ["O", 0.9906, 0.5179, 0.804], ["Mg", 0.4398, 0.2105, 0.694], ["O", 0.8465, 0.986, 0.3234], ["Al", 0.5573, 0.352, 0.4476], ["Mg", 0.1909, 0.8585, 0.1871], ["N", 0.8399, 0.1353, 0.5854], ["Mg", 0.7247, 0.7061, 0.0542], ["Al", 0.9205, 0.1224, 0.7204], ["Al", 0.6855, 0.5811, 0.5609], ["O", 0.5358, 0.5908, 0.8066], ["N", 0.9351, 0.0992, 0.0783], ["O", 0.0265, 0.8326, 0.2193], ["Mg", 0.1485, 0.1362, 0.6319], ["Mg", 0.2873, 0.277, 0.4117], ["Al", 0.8623, 0.632, 0.2619], ["O", 0.4531, 0.8858, 0.2237], ["Al", 0.8906, 0.9846, 0.972], ["Al", 0.5249, 0.6212, 0.9547], ["O", 0.1679, 0.1201, 0.9317], ["O", 0.0898, 0.6851, 0.0123], ["O", 0.0347, 0.9109, 0.9796], ["O", 0.1359, 0.249, 0.4989], ["Mg", 0.1961, 0.3665, 0.1161], ["Al", 0.0656, 0.2194, 0.3586], ["O", 0.6583, 0.4011, 0.8867], ["O", 0.6832, 0.2636, 0.4602], ["O", 0.4433, 0.251, 0.489], ["Mg", 0.6012, 0.4387, 0.7334], ["Al", 0.4982, 0.6932, 0.7053], ["Al", 0.7833, 0.9011, 0.212], ["Mg", 0.962, 0.2762, 0.122], ["O", 0.2215, 0.8482, 0.3544], ["O", 0.4426, 0.8358, 0.4822], ["O", 0.7606, 0.7584, 0.2642], ["Mg", 0.2852, 0.1208, 0.2201], ["Mg", 0.7209, 0.7716, 0.4345], ["O", 0.3807, 0.5599, 0.9682], ["O", 0.2899, 0.7899, 0.0672], ["Al", 0.5373, 0.0216, 0.2371], ["O", 0.629, 0.7158, 0.6333], ["Mg", 0.906, 0.0001, 0.4934], ["O", 0.0639, 0.0535, 0.3999], ["O", 0.6379, 0.9471, 0.7982], ["Mg", 0.8283, 0.6044, 0.7921], ["Mg", 0.326, 0.4606, 0.8347], ["O", 0.9818, 0.2617, 0.7577], ["O", 0.4411, 0.8243, 0.7573], ["Mg", 0.0667, 0.3621, 0.8724], ["N", 0.9116, 0.2544, 0.3121], ["Al", 0.7133, 0.4613, 0.0106], ["O", 0.4347, 0.9602, 0.9766], ["N", 0.5555, 0.7725, 0.9886], ["Al", 0.4626, 0.6854, 0.4633], ["O", 0.6029, 0.6494, 0.4206], ["O", 0.426, 0.394, 0.7119], ["Al", 0.5241, 0.2786, 0.1966], ["Mg", 0.5616, 0.277, 0.9125], ["O", 0.6187, 0.2026, 0.745], ["N", 0.4969, 0.4041, 0.3048], ["O", 0.8977, 0.6537, 0.1191], ["O", 0.8634, 0.7573, 0.7396], ["N", 0.0506, 0.7767, 0.5577], ["O", 0.1643, 0.0184, 0.1589], ["O", 0.1633, 0.7916, 0.7686], ["O", 0.2933, 0.4445, 0.4635], ["Al", 0.3552, 0.4985, 0.3211], ["Al", 0.8985, 0.5268, 0.4387], ["O", 0.8054, 0.3628, 0.0938], ["Al", 0.1098, 0.8835, 0.6598], ["Al", 0.9804, 0.7793, 0.0818], ["O", 0.4161, 0.1838, 0.8937], ["Al", 0.2688, 0.2078, 0.8668], ["O", 0.6753, 0.2438, 0.2277], ["N", 0.6315, 0.1295, 0.9753], ["O", 0.2239, 0.9652, 0.5857], ["Mg", 0.3926, 0.9237, 0.6258], ["O", 0.8346, 0.8639, 0.0609], ["O", 0.2713, 0.1971, 0.7163], ["Mg", 0.1705, 0.8137, 0.9285], ["N", 0.453, 0.1342, 0.1666], ["Mg", 0.7342, 0.1278, 0.3455], ["Al", 0.4367, 0.8389, 0.075], ["O", 0.5767, 0.4637, 0.5508], ["O", 0.8395, 0.055, 0.8411], ["Al", 0.3561, 0.4834, 0.6043], ["O", 0.7562, 0.4969, 0.6815], ["O", 0.2174, 0.5034, 0.6801]]}, "structure_after_r2scan": {"lattice_angstrom": [[11.285, 0.33, -0.321], [0.33, 11.688, 0.036], [-0.321, 0.036, 11.562]], "sites_fractional": [["Mg", 0.2434, 0.6273, 0.0614], ["O", 0.6338, 0.9462, 0.1667], ["N", 0.5924, 0.5477, 0.0905], ["Mg", 0.6145, 0.5452, 0.2789], ["O", 0.9638, 0.4188, 0.5393], ["Al", 0.6807, 0.0847, 0.8393], ["Mg", 0.9947, 0.0137, 0.2339], ["Mg", 0.9682, 0.5469, 0.9849], ["N", 0.1712, 0.2597, 0.252], ["O", 0.7714, 0.874, 0.5358], ["O", 0.3736, 0.6452, 0.3478], ["N", 0.3376, 0.0406, 0.3849], ["O", 0.0404, 0.3954, 0.0394], ["O", 0.3983, 0.6356, 0.5979], ["O", 0.4869, 0.339, 0.0609], ["O", 0.59, 0.0612, 0.3797], ["O", 0.7841, 0.5808, 0.9447], ["Al", 0.4657, 0.0988, 0.4614], ["Mg", 0.908, 0.4116, 0.7036], ["Mg", 0.1048, 0.6211, 0.7388], ["Mg", 0.7084, 0.8497, 0.6893], ["Al", 0.0895, 0.0619, 0.0286], ["O", 0.4967, 0.0584, 0.6048], ["Mg", 0.8699, 0.2751, 0.4958], ["Al", 0.4396, 0.4769, 0.0975], ["Al", 0.8897, 0.767, 0.5874], ["Mg", 0.7689, 0.1984, 0.0795], ["Mg", 0.1424, 0.4048, 0.5607], ["Al", 0.5215, 0.8802, 0.877], ["O", 0.0537, 0.0227, 0.7125], ["Mg", 0.072, 0.7603, 0.3804], ["Al", 0.7964, 0.3561, 0.2561], ["Al", 0.4961, 0.0963, 0.0195], ["Al", 0.1981, 0.9849, 0.4347], ["N", 0.2968, 0.4989, 0.1694], ["N", 0.8257, 0.6408, 0.5236], ["Mg", 0.6773, 0.151, 0.592], ["N", 0.7957, 0.5009, 0.314], ["Al", 0.3743, 0.883, 0.3609], ["O", 0.2367, 0.3509, 0.9161], ["O", 0.9961, 0.6135, 0.3561], ["O", 0.985, 0.5254, 0.8053], ["Mg", 0.4431, 0.207, 0.6932], ["O", 0.8408, 0.9892, 0.3055], ["Al", 0.5522, 0.3533, 0.4506], ["Mg", 0.2028, 0.8591, 0.1854], ["N", 0.8526, 0.1207, 0.5747], ["Mg", 0.7202, 0.7041, 0.0517], ["Al", 0.9246, 0.1159, 0.7207], ["Al", 0.6835, 0.5819, 0.5667], ["O", 0.5238, 0.583, 0.8093], ["N", 0.9392, 0.1117, 0.0766], ["O", 0.0362, 0.8301, 0.2124], ["Mg", 0.1542, 0.1302, 0.6336], ["Mg", 0.2862, 0.2843, 0.404], ["Al", 0.8702, 0.6266, 0.2558], ["O", 0.4307, 0.8864, 0.2236], ["Al", 0.8849, 0.9962, 0.9776], ["Al", 0.5149, 0.6192, 0.9553], ["O", 0.1573, 0.1507, 0.9383], ["O", 0.0824, 0.6885, 0.9967], ["O", 0.0354, 0.9241, 0.9751], ["O", 0.1465, 0.2459, 0.4989], ["Mg", 0.2037, 0.3694, 0.1096], ["Al", 0.069, 0.2138, 0.3623], ["O", 0.6643, 0.3881, 0.8941], ["O", 0.6894, 0.2748, 0.4683], ["O", 0.4461, 0.2486, 0.4852], ["Mg", 0.6027, 0.4333, 0.7403], ["Al", 0.4894, 0.6918, 0.7106], ["Al", 0.7741, 0.8965, 0.205], ["Mg", 0.9889, 0.2814, 0.1476], ["O", 0.2222, 0.8507, 0.3593], ["O", 0.4544, 0.8306, 0.4828], ["O", 0.7686, 0.7543, 0.2619], ["Mg", 0.2834, 0.1207, 0.2196], ["Mg", 0.7148, 0.7623, 0.4243], ["O", 0.3724, 0.559, 0.9651], ["O", 0.2885, 0.7912, 0.0558], ["Al", 0.5286, 0.0152, 0.2446], ["O", 0.6254, 0.7052, 0.6492], ["Mg", 0.8994, 0.9766, 0.4836], ["O", 0.0668, 0.0586, 0.3873], ["O", 0.6343, 0.9445, 0.8072], ["Mg", 0.8184, 0.614, 0.7837], ["Mg", 0.3236, 0.4558, 0.8303], ["O", 0.9708, 0.2584, 0.7583], ["O", 0.4378, 0.8275, 0.7559], ["Mg", 0.0644, 0.3141, 0.8948], ["N", 0.9126, 0.2549, 0.3213], ["Al", 0.7146, 0.4638, 0.0111], ["O", 0.437, 0.9629, 0.979], ["N", 0.5501, 0.7655, 0.9864], ["Al", 0.4588, 0.6804, 0.4673], ["O", 0.6032, 0.6396, 0.4267], ["O", 0.4312, 0.3842, 0.7183], ["Al", 0.5247, 0.2765, 0.198], ["Mg", 0.5598, 0.2749, 0.9177], ["O", 0.6224, 0.1967, 0.7437], ["N", 0.4966, 0.4036, 0.3032], ["O", 0.9029, 0.6521, 0.1145], ["O", 0.8618, 0.7652, 0.7368], ["N", 0.0194, 0.8331, 0.5315], ["O", 0.171, 0.0174, 0.1542], ["O", 0.1531, 0.7796, 0.7563], ["O", 0.2955, 0.4461, 0.4615], ["Al", 0.3523, 0.5015, 0.3191], ["Al", 0.9027, 0.5316, 0.4452], ["O", 0.8114, 0.366, 0.1012], ["Al", 0.1074, 0.889, 0.6544], ["Al", 0.9796, 0.7774, 0.0789], ["O", 0.4254, 0.1758, 0.899], ["Al", 0.276, 0.2099, 0.8709], ["O", 0.6821, 0.2487, 0.2258], ["N", 0.6485, 0.124, 0.9839], ["O", 0.2266, 0.9646, 0.5858], ["Mg", 0.4014, 0.9264, 0.6199], ["O", 0.8379, 0.8714, 0.0606], ["O", 0.273, 0.1981, 0.7213], ["Mg", 0.1582, 0.8169, 0.9165], ["N", 0.4532, 0.1372, 0.1686], ["Mg", 0.7451, 0.1387, 0.3498], ["Al", 0.437, 0.841, 0.0742], ["O", 0.5479, 0.4666, 0.5543], ["O", 0.8402, 0.0548, 0.8365], ["Al", 0.3746, 0.4835, 0.6015], ["O", 0.7497, 0.4899, 0.6824], ["O", 0.2245, 0.504, 0.6787]]}, "run_times": ["r²SCAN and HSE06 on the channel's crystal in our DFT code (8 atoms): 8 s on 16 vCPUs (Intel Xeon).", "melt, quench and vibrations of the glass with PET-MAD, 6 runs (128 atoms): 2,380 to 2,779 s each on 4 vCPUs (AMD EPYC).", "r²SCAN relaxation of the glass in our DFT code, 6 runs (128 atoms): 133 to 356 s each on 16 vCPUs (AMD EPYC).", "levels of the glass in our DFT code, once with HSE06 and twice with dielectric-dependent PBE0, 6 runs (128 atoms): 205 to 365 s each on 16 vCPUs (AMD EPYC, Intel Xeon).", "melt and quench of the insulator on the channel with PET-MAD, 10 runs (303 atoms): 618 to 1,662 s each on 16 vCPUs (AMD EPYC, Intel Xeon).", "r²SCAN relaxation of the stack in our DFT code, 10 runs (399 atoms): 177 to 611 s each on 16 vCPUs (Intel Xeon)."]}